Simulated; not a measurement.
{"formula": "Na2AgF4", "space_group": "P2_1/c", "property": "a calculation that gave no result", "of": {"calculation": "magnetocrystalline anisotropy", "settings": {"functional": "r2SCAN", "self-consistent": false}}, "method": {"name": "magnetocrystalline anisotropy, for the crystal as relaxed in r²SCAN", "program": "dft"}, "notes": ["The remaining notes are on the crystal's structure and ground state.", "r²SCAN can choose the wrong magnetic order, or give one to a crystal that really has none."], "caution": "The crystal's structure or ground state is in some doubt; see the notes after the results.", "structure": {"cell": {"a": 3.305, "b": 10.306, "c": 6.121, "beta": 114.6}, "sites": [["Na", "4e", 0.257, 0.1496, 0.5343], ["Ag", "2a", 0, 0, 0], ["F", "4e", 0.0243, 0.6716, 0.6857], ["F", "4e", 0.4277, 0.5607, 0.2053]], "relaxed_in": "r²SCAN", "starting_structure": "a calculated one from the Materials Project"}, "ground_state": {"method": "r²SCAN", "program": "dft", "energy_above_hull_meV_per_atom": 0, "magnetic_order": "antiferromagnetic"}, "notes_on_the_results": {"notes": ["The anisotropy is not settled, since second variation couldn't be solved, and self-consistent runs alone aren't made for an order of so low a symmetry. The finest k-mesh has 32 points, with a smearing of 0.05 eV.", "The remaining notes are on the crystal's structure and ground state.", "Without a U, the gap in r²SCAN of a compound with moments on an open d shell can be several times too narrow."]}, "run_times": {"this_calculation": ["r²SCAN single point with force-theorem magnetic anisotropy, stopped by an error (28 atoms, 32 k-points, spin-polarised): 48 s on 16 vCPUs (AMD EPYC).", "r²SCAN single point (28 atoms, 32 k-points, spin-polarised): 19 s on 16 vCPUs (AMD EPYC).", "pymatgen, Ewald sums of magnetic dipoles: 1 s on 4 vCPUs (Intel Xeon).", "Together these used 18 vCPU-minutes."]}}